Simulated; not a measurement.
{"property": "migration barrier of a dopant or an impurity", "host": "LaAlO3", "host_structure": "rhombohedral", "guest": "Ru", "defect": "interstitial Ru", "charge": 1, "unpaired_electrons": 1, "choice_of_charge": "A rough first look in r²SCAN tried the charges +4, +3, +2 and +1. This one was taken as the lowest of those over part of the gap. It needn't be the stable one at a given Fermi level.", "definition": "The highest point of the lowest path that was found on which the guest can travel without end in at least one direction, counted from the defect's lowest form (a form is a relaxed local minimum), at a fixed charge and spin. As for diffusion in equilibrium, the path needn't pass through that form, though a guest that starts there has to get out of it first. The guest may take a host atom's site while that atom stays beside it (within 3.3 Å for the lowest form, unless the path has a lower one, and about 4.7 Å on the way, or 0.3 Å more in the larger cell). It leaves out the energy to form the defect, and any trapping at others.", "method": "Plane-wave PAW DFT in our DFT code, on the host's r²SCAN lattice, with the supercell fixed and all atoms free. Forms were relaxed from many starts and joined by climbing-image elastic bands, in r²SCAN at 420 eV, in 80 sites with one mean-value k-point. The search then went on from its low forms and hops in 270 sites with the Γ point. In all it took 69 relaxations and 53 bands in r²SCAN. r²SCAN's barrier is from single points on the deciding structures, at 520 eV with one mean-value k-point. HSE06's adds to each of those the change from r²SCAN to HSE06 in the 80-site cell, where both relaxed the forms and the bands. HSE06 had no search of its own. The number of unpaired electrons was held, and a path on which it changes could be lower. A charged cell has a uniform background, and no correction, which would nearly cancel in a barrier. There is no zero-point, thermal, spin–orbit or added dispersion term.", "known_errors": "Against measured barriers of interstitials, r²SCAN missed 13 in covalent semiconductors, mostly silicon, by 0.11 eV on average (at worst 0.75 too low); 5 of H, Li and He in TiO₂, SnO₂ and In₂O₃ by 0.42 eV on average (at worst 1.15 too low); and 10 loosely measured ones, most in nitrides, by 0.43 eV on average (at worst 1.15 too low). HSE06 did about as well. None was of a halogen or in HfO₂, ZrO₂ or Al₂O₃, and a measured barrier can include trapping or be along a harder direction. The search can miss a lower form or path. A second one, with other random starts and twice the effort, moved 3 of 97 barriers by over 0.1 eV. VASP, on the same structures, came within 0.02 eV of 18 r²SCAN barriers of closed-shell defects in hosts with a gap, on average, and 0.11 at worst.", "migration_barrier_eV": {"r2SCAN": 2.33, "HSE06": 2.34}, "r2SCAN_barrier_is_for_travel": "in all three dimensions, to within about 0.05 eV", "directions": {"about": "These are r²SCAN's as relaxed, and those by extent count from form A. Directions and planes are in the conventional cell, and stand for their equivalents, which together may span more dimensions than one path does. All but the lowest had a lighter search, and so are upper bounds.", "r2SCAN_barriers_by_extent_of_travel_eV": {"within the (0 0 1) plane": 2.34, "in all three dimensions": 2.35}}, "path": {"about": "Structures and energies here are r²SCAN's as relaxed, before the final single points, and energies count from form A. A letter stands for all of a form's copies by symmetry, and a hop may be taken either way. Up to five of the lowest forms are listed, with those on the path. Other atoms than those named may lie well off their sites.", "forms": {"A": {"r2SCAN_energy_eV": 0.0, "is": "Ru between the sites. Nearest to the guest are 4 O at 2.02 to 2.03 Å and 2 La at 2.45 Å."}, "B": {"r2SCAN_energy_eV": 2.1, "is": "Ru between the sites. Nearest to the guest are 5 O at 1.97 to 2.31 Å and 1 La at 2.18 Å."}, "C": {"r2SCAN_energy_eV": 2.19, "is": "Ru between the sites. Nearest to the guest are 5 O at 1.98 to 2.36 Å and 1 La at 2.19 Å."}, "D": {"r2SCAN_energy_eV": 2.25, "is": "Ru between the sites. Nearest to the guest are 4 O at 1.94 to 2.16 Å, 1 La at 2.27 Å and 1 Al at 2.34 Å."}}, "hops": [{"hop": 1, "between": ["C", "A"], "largest_moves": "Ru by 1.4 Å", "r2SCAN_energies_along_it_eV": [2.19, 2.2, 2.23, 2.25, 2.34, 0.48, 0.09, 0.06, 0.0], "is_the_highest": true, "its_moments_or_occupations_change_on_the_way": true}, {"hop": 2, "between": ["A", "C"], "largest_moves": "Ru by 1.3 Å", "r2SCAN_energies_along_it_eV": [0.0, 0.05, 0.95, 2.32, 2.21, 2.19]}], "a_sequence_of_hops_that_repeats": [1, 2, 2, 1], "at_the_highest_saddle": "Nearest to the guest are 4 O at 1.96 to 2.20 Å, 1 La at 2.32 Å and 1 Al at 2.37 Å."}, "r2SCAN_as_relaxed_by_sites_in_the_supercell_eV": {"80": 2.37, "270": 2.34, "80, for the larger cell's form and saddle": 2.46}, "structures": {"about": "The cells are the host's r²SCAN ones. The atoms are those within 4.5 Å of the guest, in Å from it, as r²SCAN relaxed them. The saddle needn't lie beside the lowest form.", "space_group": "R-3c (167)", "conventional_cell_ang": [[5.368, 0.0, 0.0], [-2.684, 4.649, 0.0], [0.0, 0.0, 13.11]], "supercell_ang": [[-8.052, -4.649, 13.11], [-8.052, 4.649, -13.11], [0.0, -9.297, -13.11]], "lowest_form": ["Ru 0.00 0.00 0.00", "O 0.08 1.61 1.22", "O -0.08 -1.61 -1.22", "O -1.51 -0.79 1.11", "O 1.51 0.79 -1.11", "La -1.72 1.02 -1.41", "La 1.73 -1.02 1.41", "Al -1.38 0.80 2.26", "Al 1.38 -0.80 -2.26", "Al 1.38 2.40 -0.01", "Al -1.38 -2.41 0.00", "O -0.09 2.99 -1.11", "O 0.09 -2.99 1.11", "O -0.06 -0.15 3.30", "O 0.07 0.15 -3.30", "O -2.62 1.70 1.09", "O 2.62 -1.70 -1.09", "O -2.78 -1.68 -1.10", "O 2.78 1.68 1.10", "La -1.34 3.88 1.09", "La -1.33 -2.34 3.29", "La 1.34 2.33 -3.29", "La 1.35 -3.88 -1.09", "O -1.25 2.28 3.37", "O 1.25 -2.28 -3.37", "O 1.26 3.94 1.03", "La 1.36 2.32 3.30", "O -1.26 -3.94 -1.03", "La -1.36 -2.32 -3.31", "O -2.78 0.08 3.24", "O 2.68 0.08 3.32", "La -4.05 -0.76 1.09", "O -2.67 -0.09 -3.32", "O -4.07 0.74 -1.05", "O 2.78 -0.08 -3.23", "La 4.06 0.76 -1.09", "O 4.07 -0.74 1.05", "O 2.60 3.19 -1.15", "O -2.60 -3.19 1.15", "O 1.48 -2.41 3.40", "O -1.48 2.41 -3.40", "O -2.82 3.20 -1.18", "O 2.83 -3.21 1.18"], "highest_saddle": ["Ru 0.00 0.00 0.00", "O -0.99 0.41 -1.64", "O 1.12 1.29 1.11", "O 0.86 -1.61 -1.02", "O -1.54 1.19 1.02", "La -0.69 -1.62 1.51", "Al -0.48 2.32 -0.04", "Al -0.52 -1.23 -2.37", "La 2.42 0.46 -1.19", "O 2.42 -1.20 1.15", "O -1.84 -2.11 -1.22", "O 0.82 2.70 -1.23", "Al 2.28 0.35 2.22", "O 0.86 -0.51 3.24", "La -3.23 0.35 -1.11", "O 0.88 -0.33 -3.31", "Al 2.22 -2.67 0.02", "O -3.07 -1.21 1.12", "O -1.86 2.95 -0.96", "O -0.26 3.59 1.13", "O 0.90 -3.48 1.20", "La -0.40 1.90 3.26", "O -1.83 -0.35 3.38", "Al -3.16 0.34 2.19", "La -0.44 1.96 -3.37", "O 3.72 1.18 1.22", "O -1.83 -0.73 -3.61", "Al -3.18 -2.76 -0.03", "O 3.56 -1.98 -1.16", "O -1.82 -3.69 1.04", "O -0.21 -2.81 -3.24", "La 2.29 3.50 1.11", "O 2.12 1.90 3.34", "La -0.49 -4.30 -1.11", "O 2.40 1.93 -3.28"]}, "warnings_in_any_run_including_those_set_aside": {"cutoff_below_recommended": "The cutoff of 420 eV is below the recommended 500 eV.", "changed_orbitals": "An atom's p, d or f electrons moved to other orbitals or atoms between two SCF runs.", "changed_spin": "The magnetic moment of an atom or the cell changed by 0.3 Bohr magnetons between two SCF runs.", "neb_electronic_states": "The barrier may be based on energies from two different electronic states.", "neb_end_point": "The last end point is at least 0.022 eV higher than another geometry on the same side of the energy maximum, so the barrier from this end point is underestimated."}, "run_times": ["a first look at one charge, with several r²SCAN relaxations side by side, in our DFT code (81 atoms): 576 s on 16 vCPUs (AMD EPYC).", "a stretch of the search, which is many r²SCAN relaxations and elastic bands, in our DFT code, 4 runs (81 to 271 atoms): 2,100 to 8,583 s each on 16 vCPUs (AMD EPYC).", "r²SCAN single point, in our DFT code, 2 runs (81 atoms): 19 to 35 s each on 16 vCPUs (AMD EPYC).", "r²SCAN single point, at the higher cutoff and on the finer mesh, in our DFT code, 4 runs (271 atoms): 205 to 222 s each on 16 vCPUs (AMD EPYC).", "relaxations in r²SCAN and then in HSE06, in our DFT code (81 atoms): 189 s on 16 vCPUs (AMD EPYC).", "elastic bands in r²SCAN and then in HSE06, with their ends' relaxations, in our DFT code, 3 runs (81 atoms): 1,246 to 2,684 s each on 16 vCPUs (AMD EPYC).", "HSE06 single point, in our DFT code (81 atoms): 106 s on 16 vCPUs (AMD EPYC)."]}